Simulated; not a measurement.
{"material": "Al₀.₆₈₇₅Ga₀.₃₁₂₅N/Al₀.₂₅Ga₀.₇₅N on AlN(0001)", "family": "junctions of wurtzite nitrides and oxides", "design": {"substrate": "AlN", "face": "0001", "first": "Al0.6875Ga0.3125N", "second": "Al0.25Ga0.75N"}, "junction": "Al₀.₆₈₇₅Ga₀.₃₁₂₅N/Al₀.₂₅Ga₀.₇₅N on AlN(0001)", "substrate": "AlN", "face": "0001", "method": "VASP. Each layer is strained to the substrate's lattice and relaxed in r²SCAN+rVV10. Its band edges are HSE06's, plus the shift that spin–orbit coupling gives the valence edge in r²SCAN. A superlattice of the two, relaxed in r²SCAN, lines them up. An alloy's conduction edge is the centre of its lowest unfolded valley.", "check_against_measurements": {"summary": "Against ten measured wurtzite junctions, all with GaN or ZnO as one side, changes in the barrier for holes were worse than predicting none. That comes from ScAlN on GaN, which missed a second-hand value (Jin et al., 2020, as quoted by Lonergan et al., 2026) by 0.79 eV. Our DFT code gives the same barrier within 0.01, and the cause is unchecked. Scandium was left out of these rules after that was seen. The other nine missed by 0.07 on average, where their measured barriers average only 0.11 and none is over 0.25, so they miss the bar too. Of four barriers for electrons, two came out at about half the measured value, and one at over twice it. Larger barriers are unchecked, and the gaps weren't scored.", "properties": {"barrier for electrons": {"bar": "missed, with only four measured junctions against the six needed, which were 0.18 eV off on barriers that average 0.33", "least_change_taken_as_resolved": "0.35 eV"}, "barrier for holes": {"bar": "missed, with an error in a change of 0.25 eV, or 0.09 without one junction with scandium, where predicting no change has 0.17 and the bar is half of that", "least_change_taken_as_resolved": "0.35 eV"}}, "failed": {"barrier for holes, counting one junction with scandium, which was then left out of the family": "an error in a change of 0.25 eV, against a bar of 0.09 and 0.17 for predicting no change"}}, "limits": "The atoms are at rest and the interfaces abrupt. Each layer is taken as coherent and uniform, whether or not it could be grown so. This method's gaps are mostly too small, by up to about 0.3 eV in cubic III–V compounds, 0.5 in cubic II–VI ones and 0.9 in ZnO, so it can close a narrow gap that is really open. On this polar face the layers' polarisation gives them fields. The barriers are the steps at the interfaces, without those. An alloy's small cell can split its top valence bands without any strain, which lifts its valence edge. The small cell also mixes the valleys, so the conduction edge can lie 0.3 eV above the cell's lowest level, and is then uncertain by about 0.1. The line-up is the mean over two cuts of the alloy's cell, of which the first is shown.", "definition": "A barrier is the step in energy that a carrier meets in passing from the first layer into the second, as the mean of the superlattice's two interfaces. For electrons it is the second layer's conduction edge less the first's, and for holes the first layer's valence edge less the second's.", "barriers_eV": {"HSE06": {"electrons": -0.573, "holes": -0.369}, "HSE06 with spin–orbit coupling": {"electrons": -0.573, "holes": -0.368}}, "alignment_as_calculated": "of type I, with both carriers in the second layer", "fields_along_0001_in_the_superlattices_layers_MV_per_cm": [2.2, -2.6], "first_layer": {"material": "Al0.6875Ga0.3125N", "cell": "one special quasirandom structure of 32 atoms", "unstrained_a_by_Vegards_law_A": 3.127, "mean_strain_in_plane_percent": -0.8, "strain_along_growth_axis_percent": 0.57, "mean_tensile_stress_in_plane_GPa": -3.7, "mean_bond_lengths_A": {"Al–N": 1.884, "Ga–N": 1.934}, "band_gap_eV": {"HSE06": 4.799, "HSE06 with spin–orbit coupling": 4.797}, "HSE06_valleys_above_conduction_edge_eV": {"Γ": [0.0], "U": [1.1, 1.11, 1.1], "K": [1.39], "M": [1.96, 2.02, 1.96]}, "r2SCAN_splitting_of_top_two_valence_bands_by_strain_and_the_cells_low_symmetry_eV": 0.019, "structure_before_relaxing": {"cell_A": [[6.204, 0.0, 0.0], [-3.102, 5.373, 0.0], [0.0, 0.0, 10.121]], "symbols": ["Al", "N", "Al", "N", "Al", "N", "Ga", "N", "Al", "N", "Al", "N", "Al", "N", "Ga", "N", "Al", "N", "Ga", "N", "Al", "N", "Ga", "N", "Ga", "N", "Al", "N", "Al", "N", "Al", "N"], "positions_A": [[-0.0, 1.791, 1.265], [-0.0, 1.791, 3.163], [1.551, 0.895, 3.795], [1.551, 0.895, 0.633], [-0.0, 1.791, 6.325], [-0.0, 1.791, 8.223], [1.551, 0.895, 8.856], [1.551, 0.895, 5.693], [-1.551, 4.477, 1.265], [-1.551, 4.477, 3.163], [-0.0, 3.582, 3.795], [-0.0, 3.582, 0.633], [-1.551, 4.477, 6.325], [-1.551, 4.477, 8.223], [-0.0, 3.582, 8.856], [-0.0, 3.582, 5.693], [3.102, 1.791, 1.265], [3.102, 1.791, 3.163], [4.653, 0.895, 3.795], [4.653, 0.895, 0.633], [3.102, 1.791, 6.325], [3.102, 1.791, 8.223], [4.653, 0.895, 8.856], [4.653, 0.895, 5.693], [1.551, 4.477, 1.265], [1.551, 4.477, 3.163], [3.102, 3.582, 3.795], [3.102, 3.582, 0.633], [1.551, 4.477, 6.325], [1.551, 4.477, 8.223], [3.102, 3.582, 8.856], [3.102, 3.582, 5.693]]}, "structure_after_relaxing": {"cell_A": [[6.204, 0.0, 0.0], [-3.102, 5.373, 0.0], [0.0, 0.0, 10.129]], "symbols": ["Al", "N", "Al", "N", "Al", "N", "Ga", "N", "Al", "N", "Al", "N", "Al", "N", "Ga", "N", "Al", "N", "Ga", "N", "Al", "N", "Ga", "N", "Ga", "N", "Al", "N", "Al", "N", "Al", "N"], "positions_A": [[0.004, 1.792, 1.281], [0.033, 1.812, 3.172], [1.553, 0.895, 3.788], [1.551, 0.893, 0.696], [0.008, 1.793, 6.298], [0.006, 1.79, 8.177], [1.551, 0.892, 8.864], [1.554, 0.895, 5.687], [-1.556, 4.474, 1.279], [-1.554, 4.476, 3.183], [-0.007, 3.581, 3.801], [-0.036, 3.563, 0.673], [-1.554, 4.478, 6.296], [-1.586, 4.461, 8.188], [-0.005, 3.582, 8.852], [-0.002, 3.583, 5.697], [3.099, 1.799, 1.268], [3.068, 1.815, 3.16], [4.65, 0.903, 3.81], [4.655, 0.934, 0.679], [3.094, 1.796, 6.312], [3.096, 1.83, 8.2], [4.653, 0.898, 8.85], [4.65, 0.896, 5.758], [1.558, 4.471, 1.275], [1.553, 4.438, 3.221], [3.108, 3.579, 3.804], [3.141, 3.563, 0.614], [1.553, 4.468, 6.309], [1.584, 4.455, 8.205], [3.106, 3.581, 8.846], [3.104, 3.58, 5.693]]}}, "second_layer": {"material": "Al0.25Ga0.75N", "cell": "one special quasirandom structure of 32 atoms", "unstrained_a_by_Vegards_law_A": 3.162, "mean_strain_in_plane_percent": -1.9, "strain_along_growth_axis_percent": 1.06, "mean_tensile_stress_in_plane_GPa": -9.1, "mean_bond_lengths_A": {"Al–N": 1.876, "Ga–N": 1.927}, "band_gap_eV": {"HSE06": 3.856, "HSE06 with spin–orbit coupling": 3.856}, "HSE06_valleys_above_conduction_edge_eV": {"Γ": [0.0], "U": [1.67, 1.66, 1.65], "K": [2.16], "M": [2.83, 2.79, 2.8]}, "r2SCAN_splitting_of_top_two_valence_bands_by_strain_and_the_cells_low_symmetry_eV": 0.017, "structure_before_relaxing": {"cell_A": [[6.204, 0.0, 0.0], [-3.102, 5.373, 0.0], [0.0, 0.0, 10.375]], "symbols": ["Al", "N", "Ga", "N", "Ga", "N", "Ga", "N", "Ga", "N", "Al", "N", "Ga", "N", "Ga", "N", "Ga", "N", "Ga", "N", "Al", "N", "Ga", "N", "Ga", "N", "Ga", "N", "Al", "N", "Ga", "N"], "positions_A": [[-0.0, 1.791, 1.297], [-0.0, 1.791, 3.242], [1.551, 0.895, 3.89], [1.551, 0.895, 0.648], [-0.0, 1.791, 6.484], [-0.0, 1.791, 8.429], [1.551, 0.895, 9.078], [1.551, 0.895, 5.836], [-1.551, 4.477, 1.297], [-1.551, 4.477, 3.242], [-0.0, 3.582, 3.89], [-0.0, 3.582, 0.648], [-1.551, 4.477, 6.484], [-1.551, 4.477, 8.429], [-0.0, 3.582, 9.078], [-0.0, 3.582, 5.836], [3.102, 1.791, 1.297], [3.102, 1.791, 3.242], [4.653, 0.895, 3.89], [4.653, 0.895, 0.648], [3.102, 1.791, 6.484], [3.102, 1.791, 8.429], [4.653, 0.895, 9.078], [4.653, 0.895, 5.836], [1.551, 4.477, 1.297], [1.551, 4.477, 3.242], [3.102, 3.582, 3.89], [3.102, 3.582, 0.648], [1.551, 4.477, 6.484], [1.551, 4.477, 8.429], [3.102, 3.582, 9.078], [3.102, 3.582, 5.836]]}, "structure_after_relaxing": {"cell_A": [[6.204, 0.0, 0.0], [-3.102, 5.373, 0.0], [0.0, 0.0, 10.365]], "symbols": ["Al", "N", "Ga", "N", "Ga", "N", "Ga", "N", "Ga", "N", "Al", "N", "Ga", "N", "Ga", "N", "Ga", "N", "Ga", "N", "Al", "N", "Ga", "N", "Ga", "N", "Ga", "N", "Al", "N", "Ga", "N"], "positions_A": [[-0.002, 1.793, 1.306], [-0.004, 1.829, 3.203], [1.545, 0.9, 3.894], [1.516, 0.914, 0.665], [0.0, 1.798, 6.476], [0.0, 1.793, 8.41], [1.554, 0.9, 9.08], [1.584, 0.917, 5.835], [-1.55, 4.475, 1.313], [-1.522, 4.456, 3.264], [0.001, 3.575, 3.888], [0.002, 3.544, 0.659], [-1.541, 4.475, 6.475], [-1.545, 4.478, 8.415], [0.008, 3.583, 9.082], [0.035, 3.599, 5.776], [3.104, 1.791, 1.302], [3.104, 1.794, 3.235], [4.657, 0.898, 3.906], [4.688, 0.912, 0.654], [3.104, 1.79, 6.479], [3.102, 1.787, 8.366], [4.65, 0.891, 9.067], [4.621, 0.878, 5.858], [1.549, 4.478, 1.316], [1.52, 4.459, 3.258], [3.099, 3.582, 3.92], [3.099, 3.584, 0.631], [1.544, 4.475, 6.464], [1.545, 4.477, 8.354], [3.094, 3.58, 9.054], [3.07, 3.562, 5.87]]}}, "superlattice_before_relaxing": {"cell_A": [[6.204, 0.0, 0.0], [-3.102, 5.373, 0.0], [0.0, 0.0, 30.741]], "symbols": ["Al", "N", "Al", "N", "Al", "N", "Ga", "N", "Al", "N", "Al", "N", "Al", "N", "Ga", "N", "Al", "N", "Ga", "N", "Al", "N", "Ga", "N", "Ga", "N", "Al", "N", "Al", "N", "Al", "N", "Al", "N", "Al", "N", "Al", "N", "Al", "N", "Al", "N", "Ga", "N", "Ga", "N", "Al", "N", "Al", "N", "Ga", "N", "Ga", "N", "Ga", "N", "Ga", "N", "Al", "N", "Ga", "N", "Ga", "N", "Ga", "N", "Ga", "N", "Al", "N", "Ga", "N", "Ga", "N", "Ga", "N", "Al", "N", "Ga", "N", "Al", "N", "Ga", "N", "Ga", "N", "Al", "N", "Ga", "N", "Ga", "N", "Ga", "N", "Ga", "N"], "positions_A": [[0.004, 1.792, 1.281], [0.033, 1.812, 3.172], [1.553, 0.895, 3.788], [1.551, 0.893, 0.696], [0.008, 1.793, 6.298], [0.006, 1.79, 8.177], [1.551, 0.892, 8.864], [1.554, 0.895, 5.687], [-1.556, 4.474, 1.279], [-1.554, 4.476, 3.183], [-0.007, 3.581, 3.801], [-0.036, 3.563, 0.673], [-1.554, 4.478, 6.296], [-1.586, 4.461, 8.188], [-0.005, 3.582, 8.852], [-0.002, 3.583, 5.697], [3.099, 1.799, 1.268], [3.068, 1.815, 3.16], [4.65, 0.903, 3.81], [4.655, 0.934, 0.679], [3.094, 1.796, 6.312], [3.096, 1.83, 8.2], [4.653, 0.898, 8.85], [4.65, 0.896, 5.758], [1.558, 4.471, 1.275], [1.553, 4.438, 3.221], [3.108, 3.579, 3.804], [3.141, 3.563, 0.614], [1.553, 4.468, 6.309], [1.584, 4.455, 8.205], [3.106, 3.581, 8.846], [3.104, 3.58, 5.693], [0.004, 1.792, 11.411], [0.033, 1.812, 13.301], [1.553, 0.895, 13.918], [1.551, 0.893, 10.826], [-1.556, 4.474, 11.408], [-1.554, 4.476, 13.312], [-0.007, 3.581, 13.93], [-0.036, 3.563, 10.803], [3.099, 1.799, 11.397], [3.068, 1.815, 13.289], [4.65, 0.903, 13.939], [4.655, 0.934, 10.808], [1.558, 4.471, 11.405], [1.553, 4.438, 13.35], [3.108, 3.579, 13.933], [3.141, 3.563, 10.744], [-0.002, 1.793, 16.5], [-0.004, 1.829, 18.397], [1.545, 0.9, 19.087], [1.516, 0.914, 15.859], [0.0, 1.798, 21.67], [0.0, 1.793, 23.604], [1.554, 0.9, 24.273], [1.584, 0.917, 21.029], [-1.55, 4.475, 16.507], [-1.522, 4.456, 18.457], [0.001, 3.575, 19.081], [0.002, 3.544, 15.853], [-1.541, 4.475, 21.668], [-1.545, 4.478, 23.609], [0.008, 3.583, 24.275], [0.035, 3.599, 20.97], [3.104, 1.791, 16.496], [3.104, 1.794, 18.429], [4.657, 0.898, 19.1], [4.688, 0.912, 15.848], [3.104, 1.79, 21.673], [3.102, 1.787, 23.56], [4.65, 0.891, 24.261], [4.621, 0.878, 21.051], [1.549, 4.478, 16.509], [1.52, 4.459, 18.452], [3.099, 3.582, 19.114], [3.099, 3.584, 15.824], [1.544, 4.475, 21.658], [1.545, 4.477, 23.548], [3.094, 3.58, 24.248], [3.07, 3.562, 21.063], [-0.002, 1.793, 26.864], [-0.004, 1.829, 28.762], [1.545, 0.9, 29.452], [1.516, 0.914, 26.223], [-1.55, 4.475, 26.872], [-1.522, 4.456, 28.822], [0.001, 3.575, 29.446], [0.002, 3.544, 26.218], [3.104, 1.791, 26.86], [3.104, 1.794, 28.793], [4.657, 0.898, 29.464], [4.688, 0.912, 26.213], [1.549, 4.478, 26.874], [1.52, 4.459, 28.817], [3.099, 3.582, 29.479], [3.099, 3.584, 26.189]]}, "superlattice_after_relaxing": {"cell_A": [[6.204, 0.0, 0.0], [-3.102, 5.373, 0.0], [0.0, 0.0, 30.741]], "symbols": ["Al", "N", "Al", "N", "Al", "N", "Ga", "N", "Al", "N", "Al", "N", "Al", "N", "Ga", "N", "Al", "N", "Ga", "N", "Al", "N", "Ga", "N", "Ga", "N", "Al", "N", "Al", "N", "Al", "N", "Al", "N", "Al", "N", "Al", "N", "Al", "N", "Al", "N", "Ga", "N", "Ga", "N", "Al", "N", "Al", "N", "Ga", "N", "Ga", "N", "Ga", "N", "Ga", "N", "Al", "N", "Ga", "N", "Ga", "N", "Ga", "N", "Ga", "N", "Al", "N", "Ga", "N", "Ga", "N", "Ga", "N", "Al", "N", "Ga", "N", "Al", "N", "Ga", "N", "Ga", "N", "Al", "N", "Ga", "N", "Ga", "N", "Ga", "N", "Ga", "N"], "positions_A": [[0.002, 1.798, 1.276], [0.033, 1.815, 3.165], [1.551, 0.893, 3.791], [1.547, 0.894, 0.687], [0.007, 1.792, 6.303], [0.005, 1.789, 8.177], [1.552, 0.891, 8.867], [1.552, 0.894, 5.685], [-1.545, 4.474, 1.277], [-1.548, 4.475, 3.178], [-0.008, 3.58, 3.809], [-0.04, 3.557, 0.608], [-1.556, 4.477, 6.299], [-1.588, 4.46, 8.186], [-0.006, 3.582, 8.854], [-0.003, 3.582, 5.699], [3.096, 1.79, 1.28], [3.067, 1.81, 3.164], [4.651, 0.901, 3.813], [4.654, 0.936, 0.676], [3.093, 1.796, 6.311], [3.095, 1.83, 8.196], [4.651, 0.897, 8.853], [4.65, 0.895, 5.757], [1.541, 4.469, 1.275], [1.546, 4.437, 3.217], [3.108, 3.579, 3.797], [3.137, 3.562, 0.675], [1.553, 4.467, 6.312], [1.585, 4.454, 8.203], [3.106, 3.58, 8.85], [3.103, 3.58, 5.686], [0.003, 1.791, 11.411], [0.034, 1.811, 13.292], [1.547, 0.896, 13.925], [1.551, 0.892, 10.825], [-1.556, 4.474, 11.413], [-1.552, 4.477, 13.314], [-0.008, 3.576, 13.933], [-0.037, 3.563, 10.801], [3.099, 1.797, 11.406], [3.068, 1.812, 13.298], [4.656, 0.904, 13.948], [4.653, 0.934, 10.807], [1.557, 4.471, 11.411], [1.551, 4.438, 13.354], [3.109, 3.58, 13.931], [3.14, 3.562, 10.747], [0.007, 1.797, 16.497], [0.002, 1.832, 18.399], [1.546, 0.9, 19.088], [1.513, 0.913, 15.822], [0.0, 1.799, 21.665], [0.001, 1.795, 23.606], [1.555, 0.901, 24.269], [1.586, 0.918, 21.034], [-1.549, 4.477, 16.498], [-1.519, 4.458, 18.455], [0.003, 3.577, 19.078], [-0.004, 3.54, 15.822], [-1.54, 4.475, 21.665], [-1.544, 4.478, 23.612], [0.01, 3.585, 24.273], [0.037, 3.601, 20.971], [3.094, 1.793, 16.493], [3.101, 1.795, 18.43], [4.658, 0.898, 19.087], [4.688, 0.916, 15.89], [3.107, 1.792, 21.668], [3.104, 1.789, 23.561], [4.652, 0.892, 24.262], [4.622, 0.879, 21.048], [1.547, 4.468, 16.499], [1.519, 4.457, 18.448], [3.099, 3.583, 19.106], [3.105, 3.583, 15.809], [1.546, 4.477, 21.654], [1.547, 4.479, 23.55], [3.095, 3.582, 24.248], [3.071, 3.563, 21.062], [0.001, 1.794, 26.862], [0.001, 1.831, 28.762], [1.542, 0.898, 29.465], [1.517, 0.916, 26.224], [-1.548, 4.478, 26.869], [-1.517, 4.461, 28.82], [-0.005, 3.572, 29.452], [0.004, 3.545, 26.222], [3.103, 1.79, 26.864], [3.101, 1.79, 28.803], [4.662, 0.904, 29.464], [4.688, 0.912, 26.222], [1.549, 4.478, 26.883], [1.517, 4.459, 28.838], [3.107, 3.583, 29.471], [3.099, 3.585, 26.198]]}, "run_times": ["r²SCAN+rVV10 relaxation of a strained layer in VASP, 2 runs (32 atoms): 1,080 to 1,155 s each on 16 vCPUs (AMD EPYC).", "r²SCAN and HSE06 levels of a strained layer in VASP, 2 runs (32 atoms): 995 to 4,783 s each on 16 vCPUs (AMD EPYC).", "r²SCAN levels of a strained layer, without and with spin–orbit coupling, in VASP, 2 runs (32 atoms): 772 to 847 s each on 16 vCPUs (AMD EPYC).", "r²SCAN relaxation of the superlattice in VASP, 2 runs (96 atoms): 1,079 to 1,133 s each on 60 vCPUs (Intel Xeon)."]}